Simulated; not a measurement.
{"formula": "HfPtSi", "space_group": "F-43m", "property": "spin–orbit splittings at the band edges", "method": {"name": "r²SCAN with spin–orbit coupling", "program": "dft", "known_error": "In our tests on 11 semiconductors with no atom heavier than tellurium, r²SCAN's split-off energies were typically 5% under the measured ones (in Carrier and Wei, arXiv:cond-mat/0403409), while its gaps are usually too narrow, and its spin splittings have had only one test against measurement (Sakano et al., arXiv:1205.3005)."}, "notes": ["The bands, and so the gap, were made self-consistent with spin–orbit coupling, with no atom moved.", "Coordinates of k are in the reciprocal axes of the conventional cell.", "The remaining notes are on the crystal's structure and ground state.", "In an intermetallic compound, boride, carbide or silicide of a transition metal, the gap in r²SCAN can be too wide as well as too narrow.", "With spin–orbit coupling a gap in r²SCAN is usually too narrow, so it needn't be nearer the real one than the gap without."], "structure": {"cell": {"a": 6.072}, "sites": [["Hf", "4a", 0, 0, 0], ["Pt", "4c", 0.25, 0.25, 0.25], ["Si", "4b", 0.5, 0.5, 0.5]], "relaxed_in": "r²SCAN", "starting_structure": "a calculated one from the Alexandria database"}, "values": {"r²SCAN_gap_without_the_coupling_eV": 1.45, "r²SCAN_gap_with_the_coupling_eV": 1.31, "valence_top_at": "near k = (0.03, 0.03, 0.03)", "conduction_bottom_at": "X", "valence_split_off_energy_eV": 0.63, "valence_spin_splitting_meV": 23, "conduction_spin_splitting_meV": 0, "conduction_spin_splitting_coefficient_α_eV_Å": 0.07}, "ground_state": {"method": "r²SCAN", "program": "dft", "energy_above_hull_meV_per_atom": 54, "magnetic_order": "none"}, "notes_on_the_results": {"notes": ["Without the coupling, the valence edge at Γ is a threefold level. With it, the edge there is fourfold, counting spins, and a twofold level lies 634 meV lower, which is the split-off energy.", "Without the coupling, the conduction edge isn't a threefold level that lies clear of the other bands, so it gets no split-off energy.", "Spins at the valence edge: the band's two branches lie 23 meV apart. The edge lies 0.050 Å⁻¹ from Γ, where time reversal makes them meet, and 5.7 meV higher than the band there. At Γ the level is fourfold, or nearly, so no one linear coefficient describes it. In the directions that were tried, a step of 0.004 Å⁻¹ parts the two levels nearest the gap as an α of up to 0.11 eV Å would, which doesn't count.", "Spins at the conduction edge: the band's two branches lie within 1 meV of each other. Near X they part by 2αk, with a linear coefficient α of 0.07 eV Å across [1 0 0] and next to nothing along it. The spins turn the opposite way to k as k goes round the point, in Dresselhaus's pattern. Their component along any one axis makes up at most 50% of their squared length, with each direction of k weighted by its splitting squared. The points that are equivalent to it, or nearly, have other axes, and over them all the share is 33%. Rashba's pattern makes up 0% of the spins' squared length, with the same weights.", "The remaining notes are on the crystal's structure and ground state.", "The crystal lies 54 meV per atom above another structure of this formula, a measured one (COD 1522277) in space group Pnma."]}, "run_times": {"this_property": ["r²SCAN+SOC single point with band energies (3 atoms, 6×6×6 k-mesh, with a search for the band edges over many further k-points): 7 s on 4 vCPUs (AMD EPYC)."]}}